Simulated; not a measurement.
{"formula": "C12H12Cl4N10Zn", "space_group": "P-1", "property": "electric field gradients and quadrupole couplings", "method": {"name": "r²SCAN+rVV10", "program": "dft", "known_error": "In our tests on 74 crystals, 83 quadrupole couplings of various elements lay typically 10% from the measured ones, and within 25% four times in five, though small ones can be far off."}, "notes": ["The gradients are for atoms at rest. Vzz is the tensor's principal value of largest size. A coupling is the size of eQVzz/h, for the isotope's tabulated quadrupole moment Q (Stone, IAEA, INDC(NDS)-0833, 2021). A site's number counts its element's sites in the structure's order.", "Our tests had no ²H, and no ¹⁴N in a molecule. Where water or a CH₃, NH₃ or NH₄ group turns, a measured coupling is an average, and can be far smaller.", "The remaining notes are on the crystal's structure and ground state.", "In a crystal of molecules, the gap in r²SCAN+rVV10 was typically 35 to 45% narrower than by G₀W₀ in our tests."], "caution": "Some of these results are doubtful; see the notes after them.", "values": {"sites": {"Zn": {"Vzz_1e21_V_per_m2": -2.25, "asymmetry": 0.71, "isotope": "67Zn", "quadrupole_coupling_size_MHz": 6.64, "highest_NQR_line_MHz": 1.84}, "C1": {"Vzz_1e21_V_per_m2": 3.41, "asymmetry": 0.28}, "C2": {"Vzz_1e21_V_per_m2": -3.77, "asymmetry": 0.76}, "C3": {"Vzz_1e21_V_per_m2": 4.54, "asymmetry": 0.1}, "C4": {"Vzz_1e21_V_per_m2": 3.31, "asymmetry": 0.39}, "C5": {"Vzz_1e21_V_per_m2": -2.73, "asymmetry": 0.55}, "C6": {"Vzz_1e21_V_per_m2": -3.83, "asymmetry": 0.84}, "C7": {"Vzz_1e21_V_per_m2": -1.13, "asymmetry": 0.45}, "C8": {"Vzz_1e21_V_per_m2": 3.23, "asymmetry": 0.24}, "C9": {"Vzz_1e21_V_per_m2": -2.67, "asymmetry": 0.53}, "C10": {"Vzz_1e21_V_per_m2": -1.21, "asymmetry": 0.48}, "C11": {"Vzz_1e21_V_per_m2": 4.59, "asymmetry": 0.14}, "C12": {"Vzz_1e21_V_per_m2": 3.05, "asymmetry": 0.31}, "N1": {"Vzz_1e21_V_per_m2": 2.18, "asymmetry": 0.45, "isotope": "14N", "quadrupole_coupling_size_MHz": 1.08, "highest_NQR_line_MHz": 0.93}, "N2": {"Vzz_1e21_V_per_m2": 2.25, "asymmetry": 0.59, "isotope": "14N", "quadrupole_coupling_size_MHz": 1.11, "highest_NQR_line_MHz": 0.997}, "N3": {"Vzz_1e21_V_per_m2": -9.15, "asymmetry": 0.27, "isotope": "14N", "quadrupole_coupling_size_MHz": 4.52, "highest_NQR_line_MHz": 3.7}, "N4": {"Vzz_1e21_V_per_m2": -9.31, "asymmetry": 0.24, "isotope": "14N", "quadrupole_coupling_size_MHz": 4.6, "highest_NQR_line_MHz": 3.73}, "N5": {"Vzz_1e21_V_per_m2": -9.49, "asymmetry": 0.42, "isotope": "14N", "quadrupole_coupling_size_MHz": 4.69, "highest_NQR_line_MHz": 4.01}, "N6": {"Vzz_1e21_V_per_m2": -9.48, "asymmetry": 0.45, "isotope": "14N", "quadrupole_coupling_size_MHz": 4.69, "highest_NQR_line_MHz": 4.05}, "N7": {"Vzz_1e21_V_per_m2": 5.71, "asymmetry": 0.52, "isotope": "14N", "quadrupole_coupling_size_MHz": 2.82, "highest_NQR_line_MHz": 2.48}, "N8": {"Vzz_1e21_V_per_m2": -9.43, "asymmetry": 0.34, "isotope": "14N", "quadrupole_coupling_size_MHz": 4.66, "highest_NQR_line_MHz": 3.89}, "N9": {"Vzz_1e21_V_per_m2": -9.05, "asymmetry": 0.45, "isotope": "14N", "quadrupole_coupling_size_MHz": 4.47, "highest_NQR_line_MHz": 3.85}, "N10": {"Vzz_1e21_V_per_m2": 5.61, "asymmetry": 0.5, "isotope": "14N", "quadrupole_coupling_size_MHz": 2.77, "highest_NQR_line_MHz": 2.42}, "H1": {"Vzz_1e21_V_per_m2": 2.62, "asymmetry": 0.07, "isotope": "2H", "quadrupole_coupling_size_MHz": 0.181, "highest_NQR_line_MHz": 0.139}, "H2": {"Vzz_1e21_V_per_m2": 2.72, "asymmetry": 0.04, "isotope": "2H", "quadrupole_coupling_size_MHz": 0.188, "highest_NQR_line_MHz": 0.143}, "H3": {"Vzz_1e21_V_per_m2": 2.71, "asymmetry": 0.02, "isotope": "2H", "quadrupole_coupling_size_MHz": 0.187, "highest_NQR_line_MHz": 0.141}, "H4": {"Vzz_1e21_V_per_m2": 2.77, "asymmetry": 0.14, "isotope": "2H", "quadrupole_coupling_size_MHz": 0.192, "highest_NQR_line_MHz": 0.15}, "H5": {"Vzz_1e21_V_per_m2": 2.73, "asymmetry": 0.07, "isotope": "2H", "quadrupole_coupling_size_MHz": 0.188, "highest_NQR_line_MHz": 0.145}, "H6": {"Vzz_1e21_V_per_m2": 2.86, "asymmetry": 0.14, "isotope": "2H", "quadrupole_coupling_size_MHz": 0.197, "highest_NQR_line_MHz": 0.155}, "H7": {"Vzz_1e21_V_per_m2": 2.68, "asymmetry": 0.06, "isotope": "2H", "quadrupole_coupling_size_MHz": 0.185, "highest_NQR_line_MHz": 0.141}, "H8": {"Vzz_1e21_V_per_m2": 2.79, "asymmetry": 0.04, "isotope": "2H", "quadrupole_coupling_size_MHz": 0.193, "highest_NQR_line_MHz": 0.147}, "H9": {"Vzz_1e21_V_per_m2": 2.52, "asymmetry": 0.18, "isotope": "2H", "quadrupole_coupling_size_MHz": 0.174, "highest_NQR_line_MHz": 0.138}, "H10": {"Vzz_1e21_V_per_m2": 2.72, "asymmetry": 0.04, "isotope": "2H", "quadrupole_coupling_size_MHz": 0.188, "highest_NQR_line_MHz": 0.143}, "H11": {"Vzz_1e21_V_per_m2": 2.77, "asymmetry": 0.06, "isotope": "2H", "quadrupole_coupling_size_MHz": 0.192, "highest_NQR_line_MHz": 0.147}, "H12": {"Vzz_1e21_V_per_m2": 2.56, "asymmetry": 0.15, "isotope": "2H", "quadrupole_coupling_size_MHz": 0.177, "highest_NQR_line_MHz": 0.139}, "Cl1": {"Vzz_1e21_V_per_m2": 7.68, "asymmetry": 0.28, "Vzz_axis": "towards a neighbouring Zn", "isotope": "35Cl", "quadrupole_coupling_size_MHz": 15.2, "highest_NQR_line_MHz": 7.68}, "Cl2": {"Vzz_1e21_V_per_m2": 11.5, "asymmetry": 0.05, "Vzz_axis": "towards a neighbouring Zn", "isotope": "35Cl", "quadrupole_coupling_size_MHz": 22.7, "highest_NQR_line_MHz": 11.3}, "Cl3": {"Vzz_1e21_V_per_m2": 8.81, "asymmetry": 0.53, "Vzz_axis": "towards a neighbouring Zn", "isotope": "35Cl", "quadrupole_coupling_size_MHz": 17.4, "highest_NQR_line_MHz": 9.1}, "Cl4": {"Vzz_1e21_V_per_m2": 10.2, "asymmetry": 0.33, "Vzz_axis": "towards a neighbouring Zn", "isotope": "35Cl", "quadrupole_coupling_size_MHz": 20.1, "highest_NQR_line_MHz": 10.2}}}, "structure": {"cell": {"a": 8.978, "b": 10.585, "c": 11.011, "alpha": 104.32, "beta": 99.85, "gamma": 107.61}, "sites": [["Zn", "2i", 0.2373, 0.2408, 0.2484], ["C", "2i", 0.006, 0.671, 0.3504], ["C", "2i", 0.0182, 0.5486, 0.2808], ["C", "2i", 0.0861, 0.7946, 0.328], ["C", "2i", 0.1739, 0.7937, 0.2354], ["C", "2i", 0.1811, 0.6678, 0.1669], ["C", "2i", 0.1933, 0.082, 0.8526], ["C", "2i", 0.2643, 0.6498, 0.066], ["C", "2i", 0.2551, 0.2049, 0.8254], ["C", "2i", 0.295, 0.9642, 0.6945], ["C", "2i", 0.3018, 0.8293, 0.6323], ["C", "2i", 0.3368, 0.2056, 0.7289], ["C", "2i", 0.3574, 0.0845, 0.6626], ["N", "2i", 0.1043, 0.5507, 0.1929], ["N", "2i", 0.2158, 0.9677, 0.7882], ["N", "2i", 0.221, 0.7132, 0.6584], ["N", "2i", 0.2515, 0.5226, 0.9913], ["N", "2i", 0.2528, 0.6111, 0.5872], ["N", "2i", 0.3401, 0.5457, 0.9108], ["N", "2i", 0.3501, 0.6677, 0.5225], ["N", "2i", 0.3593, 0.7532, 0.0344], ["N", "2i", 0.3842, 0.8028, 0.5456], ["N", "2i", 0.4019, 0.6829, 0.939], ["H", "2i", 0.0384, 0.5528, 0.7089], ["H", "2i", 0.065, 0.3307, 0.5794], ["H", "2i", 0.0797, 0.8929, 0.3817], ["H", "2i", 0.111, 0.4569, 0.1437], ["H", "2i", 0.1254, 0.0708, 0.9239], ["H", "2i", 0.1633, 0.8774, 0.8089], ["H", "2i", 0.2347, 0.8881, 0.2145], ["H", "2i", 0.2376, 0.2972, 0.8789], ["H", "2i", 0.3906, 0.6065, 0.4564], ["H", "2i", 0.3836, 0.3009, 0.7049], ["H", "2i", 0.4186, 0.0823, 0.5859], ["H", "2i", 0.4795, 0.7344, 0.8922], ["Cl", "2i", 0.018, 0.2258, 0.094], ["Cl", "2i", 0.1587, 0.172, 0.4104], ["Cl", "2i", 0.3613, 0.1039, 0.1492], ["Cl", "2i", 0.4137, 0.4645, 0.3022]], "relaxed_in": "r²SCAN+rVV10", "starting_structure": "a measured one from the Crystallography Open Database"}, "ground_state": {"method": "r²SCAN+rVV10", "program": "dft", "energy_above_hull_meV_per_atom": 266, "magnetic_order": "none"}, "notes_on_the_results": {"notes": ["By Löwdin's projections, Cl2's p orbital along the axis of Vzz holds 1.80 electrons, and the two across it 1.96 each on average; Cl3's p orbital along the axis of Vzz holds 1.83 electrons, and the two across it 1.93 each on average; Cl4's p orbital along the axis of Vzz holds 1.81 electrons, and the two across it 1.94 each on average. These counts move charge from anions to cations, so they compare only between sites with like neighbours, and to about 0.03 electron. In our tests an imbalance of under 0.2 electron followed the gradient poorly.", "Where the asymmetry is near 1, Vzz's sign and axis say little.", "The remaining notes are on the crystal's structure and ground state.", "Its volume ends 6% smaller than in the measured structure from which it began. The calculation leaves out thermal and zero-point expansion."]}, "run_times": {"this_property": ["r²SCAN+rVV10 single point with electric field gradients (78 atoms, 48 k-points): 95 s on 16 vCPUs (Intel Xeon).", "r²SCAN+rVV10 single point (78 atoms, 48 k-points): 91 s on 16 vCPUs (Intel Xeon).", "Together these used 50 vCPU-minutes."]}}